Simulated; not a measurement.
{"step": "Al(Me-amd)(CH3)2* → Al(CH3)2* + Me-amd*", "abbreviations": {"Me-amd": "N,N'-dimethylacetamidinate, C4H9N2"}, "face": "Cu(111)", "about": "Part of a network of reactions for the thermal atomic layer deposition of Cu on itself. The slab was cut from the crystal at rev-vdW-DF2's lattice (a = 3.608 Å), and is 6.2 Å thick, with its lowest 50% of atoms held. In rev-vdW-DF2's tests of this slab with Cl, CO and an adatom, a finer k-mesh than the energies' moved an energy of adsorption by up to 0.02 eV (1.4%), a wider cell (where the site was the same) by 0.03 eV (2.2%), and more held layers by 0.04 eV (3.0%), where the percentages are of those energies' mean size.", "method": "Plane-wave PAW DFT in our DFT code. rev-vdW-DF2 made the structures and vibrations, from starts that learned potentials proposed, and r²SCAN+rVV10, optB88-vdW and RPBE are single points on those structures. optB88-vdW is close kin to rev-vdW-DF2, so their agreement shows little, and RPBE has no dispersion, so it binds large fragments too weakly. A star marks what is adsorbed. Each fragment is alone in its cell on a clean face, where a film that grows is crowded and rough. Energies are electronic, with no zero-point energy unless they say so. The slab is Cu64, with its lowest 32 atoms held, in a cell of 0.90 nm² by 25 Å, with a dipole correction. Its k-mesh is 2×2 shifted for structures and 4×4 shifted for energies, which are extrapolated from a Gaussian smearing of 0.2 eV. Each energy had a search for lower electronic states. rev-vdW-DF2's also tested for a magnet, and the other methods have spin only where it found one. Wavenumbers are with the slab held still, so by the reduced mass the stretch of a bond to one of its atoms is too low, by up to about half where that atom is much the lighter. Reactants and products are each at their lowest found, and apart, from runs that aren't among those timed here. Free molecules and solids were relaxed in rev-vdW-DF2 too, in cells and meshes of their own, and each method has one cutoff for them and the slab. Atoms count as bonded within 1.22 times the sum of their covalent radii plus 0.1 Å, and hollows of different stacking aren't told apart.", "search": "The learned potential PET-MAD began 32 scans, and refined the lowest, which it also tried at 24 other places. Another learned potential climbed from 32 copies of the lowest tops. DFT tried 4 of the lowest paths, and a lower one may exist. Moves between sites and conformers are taken to be faster than the step. One calculator jumped between all these structures, which is the likely cause of any warning on its trajectory's energy.", "known_errors": ["Against 15 barriers of small molecules on Ru, Rh, Ir and NiAl, derived from measurements (three are those of functionals that match molecular beams, one of them RPBE), the mean absolute error was 0.41 eV (46% of the mean size) in rev-vdW-DF2, 0.50 (55%) in r²SCAN+rVV10, 0.35 (39%) in optB88-vdW and 0.16 (18%) in RPBE. On average rev-vdW-DF2 put the 7 from the gas 0.56 eV (77%) too low, the 5 splittings on the surface 0.29 eV (31%) too low and the 3 recombinations 0.28 eV (22%) too high. In rev-vdW-DF2, 29 differences between them of over 0.2 eV (0.87 on average) were 58% off, and 86% had the right sign. So rev-vdW-DF2 missed our pass mark (0.2 eV and 25%, with differences under 50% off and 85% right in sign). RPBE met it. Trends between faces are barely tested. No measured case had a halogen, a precursor or a large ligand, or was on Mo or a silicide.", "In all 26 whole reactions that were checked against tabulated enthalpies (of metal halides, carbonyls and RuO₄), all four methods put the way from the gaseous precursor to the film too far uphill, by a mean 1.6 to 1.9 eV a molecule (47% to 57% of the mean size). Their spread doesn't show this error, and how it's shared among the steps is unknown.", "A random 162 steps were searched again on PET-MAD alone, about three times as hard and from another seed. In rev-vdW-DF2 its top was over 0.1 eV lower (about 14% of a typical barrier) in 24, and that much higher in 11. Only 10 of the lower ones were converged saddles that lead to the products, and those were at most 0.5 eV lower.", "As a test of the program alone, VASP made r²SCAN+rVV10 single points on the same structures for 1099 steps of smaller fragments without spin. Its barriers differed from our DFT code's by a mean 0.004 eV (0.6% of their mean size), and by at most 0.03."], "outcome": "The top is a saddle that was converged on DFT's forces, with a negative curvature along its mode. DFT relaxations from its two sides gave the structures before and after it. Those could stop at 0.05 eV/Å, so either may be a shelf and no true minimum.", "top_above_the_reactants_eV": {"rev-vdW-DF2": 0.52, "r²SCAN+rVV10": 0.57, "optB88-vdW": 0.52, "RPBE": 0.35, "range": "0.22 eV, 45% of their mean size (0.05 eV without RPBE)"}, "top_above_the_free_molecule_eV": {"rev-vdW-DF2": -0.43, "r²SCAN+rVV10": -0.82, "optB88-vdW": -0.54, "RPBE": 1.37, "range": "2.19 eV, 277% of their mean size (0.39 eV without RPBE)", "signs": "differ, but only by RPBE's"}, "reaction_energy_eV": {"rev-vdW-DF2": 0.6, "r²SCAN+rVV10": 0.61, "optB88-vdW": 0.65, "RPBE": 0.21, "range": "0.44 eV, 85% of their mean size (0.05 eV without RPBE)", "signs": "agree"}, "rates": {"about": "By transition-state theory, at kT/h over the highest in free energy of the top and the two sides, with no tunnelling, diffusion or count of equivalent paths. Where two fragments meet, a constant is per site, and is to be multiplied by both coverages. The adsorbate's atoms vibrate harmonically on a rigid slab, with imaginary modes and those under 50 cm⁻¹ raised to that, which understates the entropy of what is loosely bound.", "°C": [200, 300, 400], "forward": {"rev-vdW-DF2_zero_point_change_to_the_top_eV": -0.05, "rev-vdW-DF2_prefactor_over_the_top_at_300_°C_per_s": "6.6e+13", "log10_rate_constant_per_s": {"rev-vdW-DF2": [8.8, 9.7, 10.4], "r²SCAN+rVV10": [8.2, 9.3, 10.0], "optB88-vdW": [8.7, 9.7, 10.4], "RPBE": [10.6, 11.2, 11.7], "range": [2.4, 1.9, 1.7], "range_without_RPBE": [0.6, 0.4, 0.4]}}, "backward": {"rev-vdW-DF2_zero_point_change_to_the_top_eV": 0.01, "rev-vdW-DF2_prefactor_over_the_top_at_300_°C_per_s": "1.5e+11", "log10_rate_constant_per_s": {"rev-vdW-DF2": [11.9, 11.8, 11.7], "r²SCAN+rVV10": [11.6, 11.5, 11.4], "optB88-vdW": [12.5, 12.2, 12.1], "RPBE": [9.6, 9.9, 10.0], "range": [2.9, 2.3, 2.1], "range_without_RPBE": [0.9, 0.7, 0.7]}}, "from_the_gas": {"about": "Of an ideal gas that is trapped at every collision, and then either leaves or takes this step, on 15 sites a nm².", "collisions_per_site_and_s_at_10_Pa": [6800.0, 6200.0, 5700.0], "log10_chance_per_collision": {"rev-vdW-DF2": [-1.9, -2.6, -3.0], "r²SCAN+rVV10": [0.0, -0.1, -0.4], "optB88-vdW": [-0.8, -1.6, -2.2], "RPBE": [-21.1, -18.4, -16.5], "range": [21.1, 18.3, 16.1], "range_without_RPBE": [1.9, 2.5, 2.6]}}}, "in_rev-vdW-DF2": {"apart": {"Al(Me-amd)(CH3)2*": "Al to 3 Cu; N to 1 Cu (×2)", "Al(CH3)2*": "Al to 3 Cu", "Me-amd*": "N to 1 Cu (×2)"}, "along_the_path": {"before": {"eV_against_the_top_on_the_structures_mesh": -0.52, "parting_Al1–N14_Å": 2.01, "bonded": "Al to 3 Cu; N to 1 Cu (×2)"}, "top": {"eV_against_the_top_on_the_structures_mesh": 0.0, "parting_Al1–N14_Å": 3.46, "bonded": "Al to 3 Cu; N to 1 Cu (×2)"}, "after": {"eV_against_the_top_on_the_structures_mesh": -0.01, "parting_Al1–N14_Å": 3.9, "bonded": "Al to 3 Cu; N to 1 Cu (×2)"}}, "at_the_top": {"bonds_to_the_slab_Å": {"Al1–Cu(s)": [2.54, 2.54, 2.92], "N14–Cu(s)": [1.97], "N20–Cu(s)": [1.97]}, "own_bonds_Å": {"Al1–C2": 1.98, "Al1–C6": 1.99, "C10–N14": 1.46, "N14–C15": 1.34, "C15–C16": 1.51, "C15–N20": 1.33, "N20–C21": 1.46}, "bader_charge_e": 0.02, "bader_charges_e": {"Al1": 1.93, "C2": -0.69, "C6": -0.7, "C10": 0.33, "N14": -1.11, "C15": 1.02, "C16": 0.01, "N20": -1.11, "C21": 0.33}, "work_function_eV": {"clean": 5.02, "with_it": 3.99}, "d_band_centre_of_the_bonded_atoms_when_clean_eV": -2.44, "largest_move_of_a_slab_atom_Å": 0.17, "wavenumbers_cm-1": "36i 36 44 62 76 80 89 89 94 109 123 136 150 185 188 214 219 226 238 268 354 420 525 538 545 557 583 606 622 628 709 806 958 1002 1022 1066 1082 1097 1124 1140 1145 1154 1346 1364 1371 1376 1381 1385 1395 1405 1409 1422 1428 1433 1440 1457 1490 2873 2875 2901 2903 2923 2928 2952 2956 2959 2971 2975 2996 3008 3010 3074", "structure_Å": "Al1 0.00 0.00 2.18; C2 -0.68 -1.49 3.29; H3 -0.78 -2.46 2.77; H4 -0.04 -1.63 4.18; H5 -1.69 -1.21 3.66; C6 0.64 1.54 3.26; H7 1.49 2.08 2.81; H8 -0.18 2.28 3.35; H9 0.91 1.22 4.28; C10 3.95 -0.08 2.90; H11 5.00 -0.35 3.14; H12 3.42 0.18 3.83; H13 3.99 0.84 2.29; N14 3.27 -1.12 2.13; C15 2.88 -2.23 2.78; C16 3.15 -2.35 4.26; H17 4.18 -2.03 4.48; H18 3.02 -3.37 4.63; H19 2.48 -1.69 4.84; N20 2.27 -3.22 2.12; C21 1.76 -4.36 2.87; H22 1.15 -4.06 3.73; H23 1.11 -4.96 2.21; H24 2.56 -5.04 3.22; Cu(s) -1.73 -0.99 0.04; Cu(s) 0.78 -0.98 -0.03; Cu(s) -0.48 1.19 -0.01; Cu(s) 3.36 -0.99 0.17; Cu(s) 2.08 -3.24 0.16"}}, "notes": ["In RPBE the reactant lies above the free molecule at this structure, so that method's rates here mean little.", "No barrier was sought between the gas and its adsorbed state.", "In rev-vdW-DF2, r²SCAN+rVV10, optB88-vdW the top lies below the reactants or the products, so the barrier is only the rise to the higher of those."], "run_times": ["a search for a fragment's poses with the learned potential PET-MAD (88 atoms): 1,082 s on 16 vCPUs (Intel Xeon).", "a search for a step's saddles with the learned potential PET-MAD (88 atoms): 2,689 s on 16 vCPUs (AMD EPYC).", "rev-vdW-DF2 search for a saddle and its ends in our DFT code, with the learned potential PET-MAD choosing the steps, 2 runs (88 atoms): 480 to 1,700 s each on 16 vCPUs (AMD EPYC, Intel Xeon).", "rev-vdW-DF2 relaxation of a slab in our DFT code (64 atoms): 33 s on 16 vCPUs (AMD EPYC).", "rev-vdW-DF2 single point on a slab in our DFT code, with a search for lower electronic states, 3 runs (64 to 88 atoms): 22 to 681 s each on 16 vCPUs (AMD EPYC).", "r²SCAN+rVV10 single point on a slab in our DFT code, with a search for lower electronic states, 2 runs (64 to 88 atoms): 210 to 432 s each on 16 vCPUs (AMD EPYC, Intel Xeon).", "optB88-vdW single point on a slab in our DFT code, with a search for lower electronic states, 2 runs (64 to 88 atoms): 73 to 99 s each on 16 vCPUs (AMD EPYC, Intel Xeon).", "RPBE single point on a slab in our DFT code, with a search for lower electronic states, 2 runs (64 to 88 atoms): 50 to 106 s each on 16 vCPUs (AMD EPYC, Intel Xeon).", "searches for saddles and their ends with a learned potential, and not DFT (88 atoms): 38 s on one shared H100.", "rev-vdW-DF2 force constants of an adsorbate by finite differences in our DFT code, 4 runs (88 atoms): 575 to 1,448 s each on 16 vCPUs (AMD EPYC, Intel Xeon)."]}